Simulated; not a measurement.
{"formula": "Hf4Co2Zn5", "space_group": "P2/m", "property": "orbital make-up of the electronic states", "method": {"name": "r²SCAN, with Löwdin's projections of the states", "program": "our DFT code", "known_error": "In our tests on 61 crystals, our DFT code and VASP agreed within 0.05 eV on a centre and 1 point on a share nine times in ten, but another choice of orbitals often changes a share by 10 to 60% of itself, and typically moves a centre by 0.1 eV, or by 0.3 for an early metal's d and 0.7 for a metal's p."}, "notes": ["Our DFT code projects the states on free atoms' orbitals, made orthogonal by Löwdin's method, and our own script averages over energy, so counts and shares are approximate.", "A shell's centre is the mean energy of the middle 80% of its filled states, over all its element's atoms, and its marks are the means around their 10% and 90% points. Its count includes its share of the bonds, so a formally empty shell has one too.", "In our tests against measurement (in arXiv:1505.05245 and arXiv:2007.11150), r²SCAN put the d states of Zn and Cd 1.6 to 3.2 eV too high.", "Energies are from the Fermi level, and states are counted down to −12 eV, or −17 for Hf 5d and Zn 3d. A shell may have gaps between its marks, so its centre is a mean and needn't be a level. Weight in a distant band can pull a mark far out, and the centre too.", "Densities of states are of both spins, and are converged to about 5%, except beside narrow peaks and in dips. Those at the Fermi level are averaged over about 0.1 eV, so beside a steep edge they take in its tail.", "The rest of the states lies in shells that aren't named, such as most elements' outer s, or in no orbital, as between the atoms. Most metals' empty p shells aren't projected on, so their neighbours' counts and shares take in part of that weight.", "These states are calculated without spin–orbit coupling, which would split Hf 5d.", "The remaining notes are on the crystal's structure and ground state.", "r²SCAN puts the magnetic metals Cr, Fe and Co too low in energy beside many of their compounds, so one that has been made can seem unstable, most of all where that element is among its competing phases.", "r²SCAN can give a metal moments that are too large, or that the real one lacks, and can choose the wrong order."], "structure": {"cell": {"a": 6.733, "b": 3.134, "c": 8.657, "beta": 92.89}, "sites": [["Hf", "2m", 0.2649, 0, 0.551], ["Hf", "2m", 0.3412, 0, 0.1391], ["Co", "2n", 0.4356, 0.5, 0.3579], ["Zn", "1b", 0, 0.5, 0], ["Zn", "2n", 0.0548, 0.5, 0.3071], ["Zn", "2n", 0.3002, 0.5, 0.8438]], "relaxed_in": "r²SCAN", "starting_structure": "a calculated one, made by putting other elements into a structure from the Materials Project or the Crystallography Open Database and relaxing it with the learned potential PET-OMat"}, "values": {"filled_shells": {"Hf 5d": {"electrons_per_atom": 3.5, "centre_eV": -2.29, "lower_mark_eV": -5.3, "upper_mark_eV": -0.4}, "Co 3d": {"electrons_per_atom": 7.9, "centre_eV": -2.21, "lower_mark_eV": -3.5, "upper_mark_eV": -1.0}, "Zn 3d": {"electrons_per_atom": 9.9, "centre_eV": -7.34, "lower_mark_eV": -7.7, "upper_mark_eV": -7.0}}, "states_at_the_fermi_level_per_eV_per_atom": 0.56, "mean_states_per_eV_per_atom_in_ranges_from_the_fermi_level": {"−1.5 to 0 eV": 0.67, "−0.3 to 0 eV": 0.57, "0 to 0.3 eV": 0.59, "0 to 1.5 eV": 0.59}, "shares_at_the_fermi_level_percent": {"Hf 5d": 56, "Co 3d": 14, "Zn 3d": 1, "the rest": 29}, "states_at_the_fermi_level_per_eV_per_atom_of_its_element": {"Hf 5d": 0.86, "Co 3d": 0.43, "Zn 3d": 0.015}}, "ground_state": {"method": "r²SCAN", "program": "our DFT code", "energy_above_hull_meV_per_atom": 87, "magnetic_order": "antiferromagnetic"}, "notes_on_the_results": {"notes": ["Within 1.5 eV of the Fermi level the density of states, per eV and atom and averaged over about 0.1 eV, is highest (0.90) at the lower end of that range. Within 1.5 eV of the Fermi level it is lowest (0.50) at +1.45 eV."]}, "run_times": {"this_property": ["Our DFT code, r²SCAN single point with density of states, 2 runs (22 atoms, 132 k-points, 840-point k-mesh for the density of states, spin-polarised): 11 to 12 min each on 16 vCPUs (AMD EPYC)."]}}